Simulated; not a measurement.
{"formula": "Ag6Ga2Al3", "space_group": "R-3m", "property": "orbital make-up of the electronic states", "method": {"name": "r²SCAN, with Löwdin's projections of the states", "program": "our DFT code", "known_error": "In our tests on 61 crystals, our DFT code and VASP agreed within 0.05 eV on a centre and 1 point on a share nine times in ten, but another choice of orbitals often changes a share by 10 to 60% of itself, and typically moves a centre by 0.1 eV, or by 0.3 for an early metal's d and 0.7 for a metal's p."}, "notes": ["Our DFT code projects the states on free atoms' orbitals, made orthogonal by Löwdin's method, and our own script averages over energy, so counts and shares are approximate.", "A shell's centre is the mean energy of the middle 80% of its filled states, over all its element's atoms, and its marks are the means around their 10% and 90% points. Its count includes its share of the bonds, so a formally empty shell has one too.", "Energies are from the Fermi level, and states are counted down to −12 eV, or −17 for Ga 4s, Ga 4p and Al 3p. A shell may have gaps between its marks, so its centre is a mean and needn't be a level. Weight in a distant band can pull a mark far out, and the centre too.", "Densities of states are of both spins, and are converged to about 5%, except beside narrow peaks and in dips. Those at the Fermi level are averaged over about 0.1 eV, so beside a steep edge they take in its tail.", "The rest of the states lies in shells that aren't named, such as most elements' outer s, or in no orbital, as between the atoms. Most metals' empty p shells aren't projected on, so their neighbours' counts and shares take in part of that weight."], "values": {"filled_shells": {"Ag 4d": {"electrons_per_atom": 9.8, "centre_eV": -5.45, "lower_mark_eV": -6.7, "upper_mark_eV": -3.9}, "Ga 4s": {"electrons_per_atom": 1.3, "centre_eV": -5.99, "lower_mark_eV": -10.0, "upper_mark_eV": -1.2}, "Ga 4p": {"electrons_per_atom": 2.2, "centre_eV": -4.0, "lower_mark_eV": -8.5, "upper_mark_eV": -0.6}, "Al 3p": {"electrons_per_atom": 2.4, "centre_eV": -4.05, "lower_mark_eV": -8.1, "upper_mark_eV": -0.7}}, "states_at_the_fermi_level_per_eV_per_atom": 0.3, "mean_states_per_eV_per_atom_in_ranges_from_the_fermi_level": {"−1.5 to 0 eV": 0.31, "−0.3 to 0 eV": 0.31, "0 to 0.3 eV": 0.3, "0 to 1.5 eV": 0.29}, "shares_at_the_fermi_level_percent": {"Al 3p": 27, "Ga 4p": 21, "Ag 4d": 11, "Ga 4s": 7, "the rest": 34}, "states_at_the_fermi_level_per_eV_per_atom_of_its_element": {"Ag 4d": 0.058, "Ga 4s": 0.12, "Ga 4p": 0.34, "Al 3p": 0.3}}, "structure": {"cell": {"a": 2.927, "c": 74.253}, "sites": [["Ag", "6c", 0, 0, 0.0895], ["Ag", "6c", 0, 0, 0.1826], ["Ag", "6c", 0, 0, 0.3633], ["Ga", "6c", 0, 0, 0.4538], ["Al", "3a", 0, 0, 0], ["Al", "6c", 0, 0, 0.2735]], "relaxed_in": "r²SCAN", "starting_structure": "a calculated one from the Alexandria database"}, "ground_state": {"method": "r²SCAN", "program": "our DFT code", "energy_above_hull_meV_per_atom": 54, "magnetic_order": "none"}, "notes_on_the_results": {"notes": ["Within 1.5 eV of the Fermi level the density of states, per eV and atom and averaged over about 0.1 eV, is highest (0.32) at −0.85 eV. Within 1.5 eV of the Fermi level it is lowest (0.28) at −0.45 eV."]}, "run_times": {"this_property": ["Our DFT code, r²SCAN single point with density of states (11 atoms, 14×14×14 k-mesh, 26×26×26 k-mesh for the density of states): 3.0 min on 16 vCPUs (Intel Xeon)."]}}